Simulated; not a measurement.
{"formula": "Ba2SiO4", "space_group": "Pnma", "property": "lattice thermal conductivity", "of": {"temperature_K": 600}, "method": {"name": "the phonons' Boltzmann equation with three-phonon, four-phonon and isotope scattering, and wave-like tunnelling between branches, on forces from r²SCAN", "program": "The DFT code, phono3py 4.13 and FourPhonon 1.3, with our own scripts for the force constants", "known_error": "In our tests near 300 K, some in PBEsol, crystals that were too anharmonic for this method or had imaginary modes came out at 0.3 to 4 times the measured value."}, "notes": ["The crystal is taken as perfectly ordered, and any mixing of its elements on one kind of site, as in a solid solution, would usually lower the conductivity, and greatly if their masses differ widely.", "An element's sites are numbered in the order in which the structure lists them.", "Wavevectors q are in the reciprocal axes of the conventional cell.", "The remaining notes are on the crystal's structure and ground state.", "The gap in r²SCAN is typically 20 to 30% too narrow, by our tests."], "caution": "Some of these results are doubtful; see the notes after them.", "structure": {"cell": {"a": 7.521, "b": 5.802, "c": 10.257}, "sites": [["Ba", "4c", 0.0086, 0.25, 0.1943], ["Ba", "4c", 0.339, 0.25, 0.9155], ["Si", "4c", 0.272, 0.25, 0.5794], ["O", "4c", 0.1941, 0.25, 0.4291], ["O", "4c", 0.4885, 0.25, 0.584], ["O", "8d", 0.1928, 0.0189, 0.6498]], "relaxed_in": "r²SCAN", "starting_structure": "a guess, made by putting other elements into another crystal's structure, and relaxing or resizing it with learned potentials"}, "values": {"conductivity_W_per_m_K": null}, "ground_state": {"method": "r²SCAN", "program": "dft", "energy_above_hull_meV_per_atom": 0, "magnetic_order": "none"}, "notes_on_the_results": {"notes": ["The conductivity isn't settled, since at 600 K the calculated widths of its phonons are on average 12.1% of their frequencies, and we trust this perturbation theory only up to 8%. Without four-phonon scattering, whose calculated rates are unsure once they are so high, the mean width would be 6.2%. The fitted force constants give no imaginary phonon.", "The solution itself came to 0.77 W/(m K), as a mean over directions. That and the figures below may be far off, and count as no values. In our tests, crystals that were too anharmonic mostly came out at 0.4 to 0.9 times their measured conductivities, but CuI at 4 times. The force constants were fitted to the forces in 50 randomly displaced supercells, with Born charges found by perturbation theory with r²SCAN.", "By direction, the solution came to 0.84 W/(m K) along a, 0.78 along b and 0.68 along c.", "The heat capacity is 2.37 MJ/(m³ K). In displacements as large as classical thermal motion's, the cubic forces are 22% of the harmonic ones. The strongest bonds set that figure, which says little of a loosely held atom. Over all the modes, most of which carry little heat, the phonons' widths are on average 12.1% of their frequencies, and would be 6.2% without four-phonon scattering. Four-phonon collisions make 32% of the scattering of those that carry the heat.", "Half of the heat is carried by phonons below 48 cm⁻¹, and nine tenths below 362, in a spectrum that reaches 975 and whose widest gap runs from 531 to 822. Half is carried by free paths of over 2.2 nm, in modes that hold 0.73% of the heat capacity. Half is carried by phonons that are faster than 2.2 km/s, and half by those that live longer than 0.96 ps. These medians follow whichever modes still carry the heat, so more scattering can raise them.", "By frequency, in steps of 100 cm⁻¹ from zero, the shares of the heat are 68, 12, 9, 3, 3 and 2%, with 3% above 600. By branch, counted from the lowest at each wavevector, the first 6 carry 13, 32, 9, 3, 4 and 1%, and the other 78 together 39%.", "These are the 8 modes with the largest shares of the heat on this mesh of 175 wavevectors, each with its number of equivalent wavevectors, its frequency, speed and lifetime, and their joint share: branch 2 at q = (1/5, 0, 0), ×2, 25 cm⁻¹, 2.7 km/s, 12 ps, 6.1%; branch 2 at q = (0, 0, 1/5), ×2, 18 cm⁻¹, 2.7 km/s, 18 ps, 5.8%; branch 3 at q = (0, 0, 1/5), ×2, 30 cm⁻¹, 4.3 km/s, 5.9 ps, 4.7%; branch 2 at q = (0, 1/7, 0), ×2, 23 cm⁻¹, 2.7 km/s, 9.5 ps, 4.3%; branch 2 at q = (0, 1/7, 1/5), ×4, 29 cm⁻¹, 2.6 km/s, 5.5 ps, 3.7%; branch 2 at q = (1/5, 0, 1/5), ×4, 29 cm⁻¹, 2.5 km/s, 5.4 ps, 3.4%; branch 1 at q = (1/5, 0, 0), ×2, 25 cm⁻¹, 2.5 km/s, 5.0 ps, 2.1%; branch 5 at q = (1/5, 1/7, 0), ×4, 61 cm⁻¹, 3.6 km/s, 1.2 ps, 1.6%. The modes nearest Γ also stand for the longer waves that the mesh misses, so their shares, and those of the lowest frequencies, depend on the mesh. The four-phonon rates are sampled at random, so the lifetime and share of a mode that is scattered mostly that way can be far off.", "It would be 30% higher without four-phonon scattering, the same with one isotope of each element, and the same by relaxation times, which treat every collision as resisting the flow. Tunnelling between modes gives 56% of it, or 0.43 W/(m K), which is left out of the shares of the heat above. Our own correction for the longest sound waves, which phono3py's mesh samples poorly, gives 7% of the conductivity. In grains of 100 nm, whose walls scatter every phonon, it is 0.74 W/(m K), or 96% as much. Of the heat in those grains, tunnelling aside, half is carried below 54 cm⁻¹ and nine tenths below 374, and the lowest three branches carry 49%. With the bulk crystal's tunnelling, the conductivity within such a grain is 0.81 W/(m K) along a, 0.76 along b and 0.64 along c. Tunnelling isn't calculated again for the mean values without four-phonon scattering, with one isotope of each element and in grains, but is held at 0.43 W/(m K).", "By the fitted force constants, the lowest optical mode at Γ is 49 cm⁻¹, moving the atoms mostly along b, with 67% of its kinetic energy on Ba (44% on Ba2 and 23% on Ba1) and 29% on O (20% on O2); and the lowest mode of the waves that double the cell, at q = (0, 0, 1/2), is 31 cm⁻¹, moving the atoms mostly along b, with 72% of its kinetic energy on Ba (40% on Ba2 and 32% on Ba1) and 21% on O. Under 40 cm⁻¹ the fit can be off by tens of cm⁻¹, and can hide a weak instability.", "At 600 K its phonons are strongly damped. Heat then also shifts their frequencies, which is left out, and can change the value by a third or more.", "A separate calculation of its harmonic spectrum, by frozen waves, found no imaginary mode at its own wavevectors.", "The remaining notes are on the crystal's structure and ground state.", "The crystal's relaxation began in space group P2_1/c with 28 atoms in the primitive cell, and ended within 0.03 Å of the higher symmetry of space group Pnma."]}, "run_times": {"this_property": ["Drawing of randomly displaced supercells: 2 s on 4 vCPUs (AMD EPYC).", "r²SCAN single point, 50 runs: from 9 s (84 atoms, 3 k-points) to 49 s (140 atoms, 6 k-points) on 16 vCPUs, summing to 17 min.", "r²SCAN single point, 4 runs (84 atoms, 2 k-points): 30 to 33 s each on 4 vCPUs (AMD EPYC), summing to 2.1 min.", "r²SCAN DFPT permittivity and Born charges with their ground state (28 atoms, 24 k-points, further k-points of its own for the field's response): 31 s on 16 vCPUs (AMD EPYC).", "phono3py and FourPhonon, phonon Boltzmann transport with three-phonon scattering and randomly sampled four-phonon processes, after a fit of force constants to given forces (28 atoms, 175 three-phonon q-points): 4.3 min on 16 vCPUs (Intel Xeon).", "Together these used 6.0 vCPU-hours."]}}